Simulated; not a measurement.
{"reaction": "AlMe2(NiPr2) → AlHMe2 + iPrN=CMe2", "what": "β-Hydride elimination from NiPr2 in (diisopropylamido)dimethylaluminium, in the gas", "ligands": {"Me": "methyl", "NiPr2": "diisopropylamido"}, "about": "Each species is calculated as one uncharged molecule in vacuum, in its lowest form found, whatever its form in a real solid, liquid or vapour. Molecules are chosen to fill series, and some have never been made.", "series": ["β-Hydride elimination from NiPr2 in MMe2(NiPr2), in the gas", "β-Hydride elimination from X in AlMe2X, in the gas", "β-Hydride elimination from NiPr2 in Al(NiPr2)Z2, in the gas"], "method": {"program": "The DFT code, in Gaussian basis sets, with all electrons and scalar relativity (X2C).", "structures": "Shapes, conformers and spins were searched with the learned potential OrbMol-v2. The lowest few of each spin were then relaxed in PBE0-D3(BJ), which also gave the harmonic vibrations. That used x2c-TZVPPall on C and H, and the energies' basis on other atoms.", "energies": "Single points on those structures, each with a search for lower electronic states, in x2c-TZVPPall (quadruple zeta from K on) with added diffuse functions, and with no counterpoise correction. Open shells are unrestricted, and so is a singlet where that lowers it. Each species has the spin that is lowest in ωB97M-V, which is the main method. ωB97M(2) is a double hybrid.", "CCSD(T)": "On restricted Hartree–Fock orbitals, in x2c-TZVPPall, plus MP2's change on going to x2c-QZVPPall with added diffuse functions. Hf to Hg instead have cc-pwCVTZ-PP and cc-pwCVQZ-PP, with core potentials. The valence is correlated, with any shells just under it, and the rest is frozen. It isn't extrapolated to a complete basis.", "thermal_terms": "An ideal gas at 1 bar, of rigid rotors with PBE0-D3(BJ)'s unscaled harmonic vibrations. The entropy of modes under about 100 cm⁻¹ is damped by Grimme's formula. Only one conformer counts, so entropies and free energies of floppy molecules are rough. All the methods share these terms, and the spin–orbit shift.", "charges_and_bond_orders": "Intrinsic charges and spin populations come from the DFT code's own form of intrinsic atomic orbitals, and bond orders are Wiberg–Mayer indices in similar orbitals.", "spin_orbit_coupling": "Only degenerate radicals' first-order lowering is counted, from their PBE0 orbitals, or for a free atom from the DFT code's built-in PBE atom."}, "check_against_measurements": "This kind of step is unchecked, as the check had no such case. On 16 measured enthalpies of reductive elimination (of H2, CH4, SiH4 or a halogen, mostly from groups 13 and 14), ωB97M-V is off by a mean of 11 kJ/mol (3.7%), and passes the marks that were set beforehand.", "check_of_the_search": "Of 139 random reactions that were searched again, with 2.5 times the effort and other random starts, 0 of 263 species and 2 of 32 saddles came out over 4 kJ/mol lower. The largest fall in a barrier was 41 kJ/mol (13%). The reaction enthalpies moved by a mean of 0.1 kJ/mol (0.04%). That leaves out 1 whose repeat hadn't ended.", "products_less_reactants": {"enthalpy_at_298_K_kJ_per_mol": {"ωB97M-V": 157.3, "PBE0-D3(BJ)": 160.0, "r²SCAN-D4": 154.7, "ωB97M(2)": 156.0, "CCSD(T)": 157.5}, "agreement": "The 5 values agree on its sign. They span 5 kJ/mol, or 3% of ωB97M-V's.", "its_parts_kJ_per_mol": {"ωB97M-V electronic energy": 177.6, "spin–orbit shift": 0.0, "PBE0-D3(BJ) zero-point energy": -23.7, "heating to 298 K": 3.4}, "PBE0-D3(BJ)_entropy_at_298_K_J_per_mol_K": 201, "ωB97M-V_Gibbs_energy_at_1_bar_kJ_per_mol": {"298 K": 97, "500 K": 56, "700 K": 16}, "D3(BJ)_dispersion's_part_of_PBE0's_value_kJ_per_mol": 21.6}, "barrier": {"path": "One step, in the reactant's spin, in which a hydrogen moves from the ligand's β carbon to the centre, through a four-membered ring. No other mechanism was searched, and one may be faster.", "search": "It's the lowest found in 24 tries with the learned potential OrbMol-v2, refined in PBE0-D3(BJ). Only the potential's own saddle, which lies close by, was followed downhill to both sides.", "check_against_measurements": "This reaction counts as unchecked, as the check had too few cases like it. A check on 9 measured activation energies (of β-hydride elimination from alkyls of B, Al and Ga, and of the decay of SiH4, Si2H6 and GeH4) missed its marks, as only 5 gave a saddle in PBE0. With ωB97M-V added for such saddles, 9 of the same cases give one, and ωB97M-V is off by a mean of 10 kJ/mol (6.3%), and most on Si2H6, whose saddle lies under its products. Its changes between like molecules are 83% off, and too few are clear for a verdict.", "notes": ["In enthalpy the saddle lies below the separate products, so parting those takes more than this barrier."], "from_the_separate_reactants_to_the_saddle_without_tunnelling": {"enthalpy_at_298_K_kJ_per_mol": {"ωB97M-V": 130.2, "PBE0-D3(BJ)": 122.7, "r²SCAN-D4": 110.9, "ωB97M(2)": 133.1, "CCSD(T)": 134.3}, "agreement": "The 5 values agree on its sign. They span 23 kJ/mol, or 18% of ωB97M-V's.", "its_parts_kJ_per_mol": {"ωB97M-V electronic energy": 146.2, "spin–orbit shift": 0.0, "PBE0-D3(BJ) zero-point energy": -14.7, "heating to 298 K": -1.3}, "PBE0-D3(BJ)_entropy_at_298_K_J_per_mol_K": -2, "ωB97M-V_Gibbs_energy_at_1_bar_kJ_per_mol": {"298 K": 131, "500 K": 130, "700 K": 129}, "D3(BJ)_dispersion's_part_of_PBE0's_value_kJ_per_mol": -1.3}, "saddle_in_PBE0-D3(BJ)": {"imaginary_wavenumber_cm⁻¹": 488, "breaking": [{"bond": "C–H", "length_Å": 1.81, "order": 0.22}, {"bond": "Al–N", "length_Å": 1.987, "order": 0.47}], "forming": [{"bond": "Al–H", "length_Å": 1.686, "order": 0.54}], "moving_hydrogen's_intrinsic_charge_e": -0.21, "centre's_intrinsic_charge_e": 0.99, "atoms_Å": "Al 0.000 0.000 0.000; C 1.250 -0.320 1.488; H 0.719 -0.846 2.286; H 1.629 0.612 1.918; H 2.111 -0.935 1.214; C -1.419 1.353 0.114; H -2.356 1.043 -0.355; H -1.644 1.583 1.159; H -1.107 2.286 -0.365; C 3.004 -0.202 -3.101; C 2.435 -0.075 -1.694; C 2.945 1.208 -1.061; N 0.972 -0.020 -1.733; C 0.248 -1.097 -2.039; C -1.083 -0.838 -2.687; C 0.820 -2.457 -2.309; H 2.714 -1.132 -3.588; H 4.095 -0.168 -3.071; H 2.652 0.629 -3.716; H 2.789 -0.923 -1.090; H 2.584 1.324 -0.039; H 4.036 1.215 -1.036; H 2.607 2.067 -1.644; H -0.540 -1.527 -0.468; H -1.515 0.099 -2.341; H -0.898 -0.740 -3.763; H -1.782 -1.656 -2.519; H 0.075 -3.219 -2.089; H 1.717 -2.657 -1.728; H 1.069 -2.532 -3.371"}}, "rates": {"method": "Transition-state theory for this one path, with no tunnelling or recrossing. It's capped where the step or its reverse would outrun the collisions of hard spheres 5 Å across. It's the forward rate alone, in the high-pressure limit, so a small molecule at a reactor's pressure can be far slower, and a surface far faster. The rates aren't checked against measurements, and an error of 10 kJ/mol changes one 8-fold at 300 °C. The methods share their entropies, whose error can be tenfold too, and isn't in the spread.", "200 °C": {"log10_of_the_rate_per_s": {"ωB97M-V": -1.4, "PBE0-D3(BJ)": -0.5, "r²SCAN-D4": 0.8, "ωB97M(2)": -1.7, "CCSD(T)": -1.8}, "spread_across_methods_in_powers_of_ten": 2.6, "in_ωB97M-V": {"set_by": "the saddle", "ΔH_kJ_per_mol": 130, "log10_of_the_prefactor_of_exp(−ΔH/RT)_per_s": 13.0}}, "300 °C": {"log10_of_the_rate_per_s": {"ωB97M-V": 1.3, "PBE0-D3(BJ)": 1.9, "r²SCAN-D4": 3.0, "ωB97M(2)": 1.0, "CCSD(T)": 0.9}, "spread_across_methods_in_powers_of_ten": 2.1, "in_ωB97M-V": {"set_by": "the saddle", "ΔH_kJ_per_mol": 130, "log10_of_the_prefactor_of_exp(−ΔH/RT)_per_s": 13.1}}, "400 °C": {"log10_of_the_rate_per_s": {"ωB97M-V": 3.1, "PBE0-D3(BJ)": 3.7, "r²SCAN-D4": 4.6, "ωB97M(2)": 2.9, "CCSD(T)": 2.8}, "spread_across_methods_in_powers_of_ten": 1.8, "in_ωB97M-V": {"set_by": "the saddle", "ΔH_kJ_per_mol": 130, "log10_of_the_prefactor_of_exp(−ΔH/RT)_per_s": 13.2}}}, "species": [{"species": "AlMe2(NiPr2)", "name": "(diisopropylamido)dimethylaluminium", "formula": "C8H20AlN", "spin": "singlet", "starts_relaxed": {"by the learned potential": 32, "by DFT, until clearly higher": 2}, "in_PBE0-D3(BJ)": {"bonds_to_the_centre": [{"ligand": "Me", "count": 2, "distances_Å": {"Al–C": 1.959}, "bond_order": 0.83, "relaxed_force_constant_N_per_m": 226, "ligand's_intrinsic_charge_e": -0.38}, {"ligand": "NiPr2", "count": 1, "distances_Å": {"Al–N": 1.788}, "bond_order": 0.94, "relaxed_force_constant_N_per_m": 357, "ligand's_intrinsic_charge_e": -0.34}], "angles_degrees": {"C–Al–C": [121], "C–Al–N": [117, 122]}, "centre's_charge_e": {"intrinsic": 1.11, "Bader": 2.33}, "dipole_moment_D": 0.52, "highest_filled_level_eV": -6.08, "orbital_gap_eV": 5.72, "zero_point_energy_kJ_per_mol": 699.9, "entropy_at_298_K_J_per_mol_K": 502, "strongest_harmonic_infrared_bands_[cm⁻¹,km/mol]": [[707, 99], [740, 120], [1218, 185], [3044, 113], [3123, 166]], "atoms_Å": "Al 0.000 0.000 0.000; C -1.191 -0.956 1.227; H -2.011 -1.452 0.700; H -1.637 -0.275 1.956; H -0.664 -1.734 1.788; C 0.247 1.936 0.152; H 0.108 2.263 1.186; H 1.223 2.293 -0.182; H -0.505 2.463 -0.445; C 1.095 0.639 -3.124; C 1.733 -0.454 -2.276; C 3.045 0.022 -1.662; N 0.810 -0.968 -1.267; C 0.547 -2.404 -1.334; C -0.179 -2.809 -2.614; C 1.799 -3.250 -1.121; H 0.181 0.274 -3.594; H 1.776 0.977 -3.909; H 0.838 1.507 -2.512; H 1.979 -1.276 -2.955; H 3.516 -0.780 -1.093; H 3.745 0.357 -2.432; H 2.871 0.860 -0.983; H -0.130 -2.630 -0.504; H -1.106 -2.243 -2.722; H 0.433 -2.626 -3.500; H -0.424 -3.873 -2.599; H 1.547 -4.313 -1.107; H 2.277 -2.996 -0.174; H 2.529 -3.098 -1.920"}}, {"species": "AlHMe2", "name": "hydridodimethylaluminium (DMAH)", "formula": "C2H7Al", "spin": "singlet", "starts_relaxed": {"by the learned potential": 16, "by DFT, until clearly higher": 1}, "in_PBE0-D3(BJ)": {"bonds_to_the_centre": [{"ligand": "H", "count": 1, "distances_Å": {"Al–H": 1.593}, "bond_order": 0.9, "relaxed_force_constant_N_per_m": 203, "ligand's_intrinsic_charge_e": -0.25}, {"ligand": "Me", "count": 2, "distances_Å": {"Al–C": 1.953}, "bond_order": 0.84, "relaxed_force_constant_N_per_m": 229, "ligand's_intrinsic_charge_e": -0.39}], "angles_degrees": {"C–Al–C": [121], "C–Al–H": [119, 120]}, "centre's_charge_e": {"intrinsic": 1.03, "Bader": 2.27}, "dipole_moment_D": 0.67, "highest_filled_level_eV": -7.76, "orbital_gap_eV": 6.87, "zero_point_energy_kJ_per_mol": 201.6, "entropy_at_298_K_J_per_mol_K": 316, "strongest_harmonic_infrared_bands_[cm⁻¹,km/mol]": [[710, 130], [740, 80], [776, 264], [1216, 54], [1884, 245]], "atoms_Å": "Al 0.000 0.000 0.000; H -1.112 -0.915 -0.681; C -0.494 1.126 1.518; H -1.527 1.475 1.458; H 0.158 1.996 1.629; H -0.413 0.551 2.447; C 1.837 -0.031 -0.665; H 2.546 -0.225 0.146; H 2.001 -0.779 -1.443; H 2.112 0.944 -1.080"}}, {"species": "iPrN=CMe2", "name": "N-isopropyl-2-propanimine", "formula": "C6H13N", "smiles": "CC(C)=NC(C)C", "spin": "singlet"}], "run_times": ["search over shapes, conformers and spins, with the learned potential OrbMol-v2, 3 runs (10 to 30 atoms): 14 to 383 s each on 4 vCPUs (AMD EPYC).", "PBE0-D3(BJ) relaxations and vibrations, in the DFT code (30 atoms): 188 s on 16 vCPUs (AMD EPYC).", "single points in four functionals, with PBE0's charges and bond orders, in the DFT code, 2 runs (30 atoms): 129 to 133 s each on 16 vCPUs (AMD EPYC).", "PBE0-D3(BJ) relaxations and vibrations, in the DFT code (10 atoms): 19 s on 4 vCPUs (AMD EPYC).", "single points in four functionals, with PBE0's charges and bond orders, in the DFT code (10 atoms): 32 s on 4 vCPUs (AMD EPYC).", "PBE0-D3(BJ) relaxations and vibrations, in the DFT code (20 atoms): 37 s on 8 vCPUs (AMD EPYC).", "single points in four functionals, with PBE0's charges and bond orders, in the DFT code (20 atoms): 65 s on 8 vCPUs (AMD EPYC).", "CCSD(T) in a triple-zeta basis, and MP2 in a quadruple-zeta one, in the DFT code, 2 runs (30 atoms): 35 to 37 s each on one H200.", "CCSD(T) in a triple-zeta basis, and MP2 in a quadruple-zeta one, in the DFT code (10 atoms): 8 s on 8 vCPUs (AMD EPYC).", "CCSD(T) in a triple-zeta basis, and MP2 in a quadruple-zeta one, in the DFT code (20 atoms): 142 s on 16 vCPUs (AMD EPYC).", "search for the saddle point, with the learned potential OrbMol-v2 (30 atoms): 1,010 s on 4 vCPUs (AMD EPYC).", "PBE0-D3(BJ) saddle search and vibrations, in the DFT code (30 atoms): 97 s on 16 vCPUs (AMD EPYC)."]}